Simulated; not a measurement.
{"formula": "K2PdSe2", "space_group": "Immm", "property": "effective masses", "method": {"name": "r²SCAN+rVV10 without spin–orbit coupling or phonons, as the bare bands' conductivity masses, averaged over each edge's carriers at 300 K", "program": "The DFT code and BoltzTraP2 26.3.1", "known_error": "In our tests against HSE06 with spin–orbit coupling, r²SCAN's mean masses were 8% off for the electrons of 12 semiconductors and 13% off for the holes of nine, which were mostly too light."}, "notes": ["A carrier's mass is the harmonic mean over directions.", "The distance to the next band is the least at one k-point, among the states within 0.1 eV of the edge.", "Coordinates of k are in the reciprocal axes of the conventional cell."], "caution": "Some of these results are doubtful; see the notes after them.", "values": {"electron_mass_mₑ": 0.58, "electron_masses_by_direction_mₑ": {"along a": 0.35, "along b": 0.44, "along c": 19}, "electron_density_of_states_mass_mₑ": 2.6, "effective_density_of_conduction_states_at_300_K_per_cm3": 1e+20, "conduction_bottom_at": "near k = (0.27, 0.5, 0)", "distance_to_the_next_conduction_band_eV": 2.81, "hole_mass_mₑ": 1.9, "hole_masses_by_direction_mₑ": {"along a": 0.91, "along b": 2.5, "along c": 12}, "hole_density_of_states_mass_mₑ": 3.8, "effective_density_of_valence_states_at_300_K_per_cm3": 1.8e+20, "valence_top_at": "zone-boundary point k = (0, 0, 1)", "distance_to_the_next_valence_band_eV": 0.09}, "structure": {"cell": {"a": 3.752, "b": 7.364, "c": 9.572}, "sites": [["K", "4i", 0, 0, 0.3033], ["Pd", "2b", 0, 0.5, 0.5], ["Se", "4g", 0, 0.2227, 0]], "relaxed_in": "r²SCAN+rVV10", "starting_structure": "a calculated one from the Materials Project"}, "ground_state": {"method": "r²SCAN+rVV10", "program": "dft", "energy_above_hull_meV_per_atom": 0, "magnetic_order": "none"}, "notes_on_the_results": {"notes": ["HSE06 puts the valence top at Γ, so the holes' masses may differ from these.", "The remaining notes are on the crystal's structure and ground state.", "Learned potentials relaxed some other structures of this formula and put them higher, and DFT didn't calculate them, so one may still be lower.", "At its size, the gap in r²SCAN+rVV10 is typically 20 to 40% too narrow, by our tests, and can be under half the real one."]}, "run_times": {"this_property": ["r²SCAN+rVV10 single point with band energies (5 atoms, 72 k-points, bands at 78 k-points): 8 s on 4 vCPUs (AMD EPYC).", "r²SCAN+rVV10 single point with band energies, 4 runs (5 atoms, 72 k-points): from 7 s (bands at 267 k-points) to 11 s (bands at 320 k-points) on 16 vCPUs (AMD EPYC), summing to 36 s.", "BoltzTraP2, band interpolation and Boltzmann transport (5 atoms, 3 bands, 596 irreducible k-points): 5 s on 4 vCPUs (AMD EPYC).", "Together these used 10 vCPU-minutes."]}}